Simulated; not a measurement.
{"formula": "Ag7ScF12", "space_group": "R-3", "property": "orbital make-up of the electronic states", "method": {"name": "r²SCAN, with Löwdin's projections of the states", "program": "our DFT code", "known_error": "In our tests on 61 crystals, our DFT code and VASP agreed within 0.05 eV on a centre and 1 point on a share nine times in ten, but another choice of orbitals often changes a share by 10 to 60% of itself, and typically moves a centre by 0.1 eV, or by 0.3 for an early metal's d and 0.7 for a metal's p."}, "notes": ["Our DFT code projects the states on free atoms' orbitals, made orthogonal by Löwdin's method, and our own script averages over energy, so counts and shares are approximate.", "A shell's centre is the mean energy of the middle 80% of its filled states, over all its element's atoms, and its marks are the means around their 10% and 90% points. Its count includes its share of the bonds, so a formally empty shell has one too.", "What a shell has below the lowest energy that is counted, as in the 2s bands of N, O and F, is left out, so its count can be short.", "Energies are from the Fermi level, and states are counted down to −12 eV. A shell may have gaps between its marks, so its centre is a mean and needn't be a level. Weight in a distant band can pull a mark far out, and the centre too.", "Densities of states are of both spins, and are converged to about 5%, except beside narrow peaks and in dips. Those at the Fermi level are averaged over about 0.1 eV, so beside a steep edge they take in its tail.", "The rest of the states lies in shells that aren't named, such as most elements' outer s, or in no orbital, as between the atoms. Most metals' empty p shells aren't projected on, so their neighbours' counts and shares take in part of that weight.", "The d shell of Sc is wide enough to take in part of the neighbours' states, so its weight in the filled states and at the Fermi level can be too high.", "The remaining notes are on the crystal's structure and ground state.", "Without a U, r²SCAN can turn an insulating oxide or halide with moments into a metal.", "r²SCAN can give a metal moments that are too large, or that the real one lacks, and can choose the wrong order."], "caution": "The crystal's structure or ground state is in some doubt; see the notes after the results.", "values": {"filled_shells": {"Ag 4d": {"electrons_per_atom": 9.7, "centre_eV": -1.62, "lower_mark_eV": -4.1, "upper_mark_eV": -0.7}, "Sc 3d": {"electrons_per_atom": 1.0, "centre_eV": -4.62, "lower_mark_eV": -5.1, "upper_mark_eV": -2.4}, "F 2p": {"electrons_per_atom": 5.7, "centre_eV": -4.02, "lower_mark_eV": -5.2, "upper_mark_eV": -1.7}}, "states_at_the_fermi_level_per_eV_per_atom": 0.25, "mean_states_per_eV_per_atom_in_ranges_from_the_fermi_level": {"−1.5 to 0 eV": 1.57, "−0.3 to 0 eV": 0.72, "0 to 0.3 eV": 0.33, "0 to 1.5 eV": 0.066}, "shares_at_the_fermi_level_percent": {"Ag 4d": 70, "F 2p": 28, "the rest": 2}, "states_at_the_fermi_level_per_eV_per_atom_of_its_element": {"Ag 4d": 0.5, "Sc 3d": 0.013, "F 2p": 0.12}}, "structure": {"cell": {"a": 10.234, "c": 9.767}, "sites": [["Ag", "3a", 0, 0, 0], ["Ag", "18f", 0.0595, 0.4361, 0.8291], ["Sc", "3b", 0, 0, 0.5], ["F", "18f", 0.0348, 0.1811, 0.388], ["F", "18f", 0.1412, 0.6837, 0.774]], "relaxed_in": "r²SCAN", "starting_structure": "a calculated one from the Alexandria database"}, "ground_state": {"method": "r²SCAN", "program": "our DFT code", "energy_above_hull_meV_per_atom": 28, "magnetic_order": "ferromagnetic", "kind_of_order_is_decided_in_this_method": false}, "notes_on_the_results": {"notes": ["Within 1.5 eV of the Fermi level the density of states, per eV and atom and averaged over about 0.1 eV, is highest (3.68) at −1.35 eV. It stays above half of that from −1.73 to −0.98 eV, which reaches beyond those 1.5 eV. Within 1.5 eV of the Fermi level it is lowest (0.000) at +1.05 eV.", "The remaining notes are on the crystal's structure and ground state.", "The crystal's relaxation moved far from the starting structure.", "The magnetic order is undecided, since the lowest states are too close to rank with confidence.", "The Ag ions lie on a symmetry axis and, by a rough count from the net moment, may have their d level partly filled, and no run started from a Jahn–Teller distortion that alternates from ion to ion. So r²SCAN could have missed a gap that needs such a distortion, or an order of the orbitals or charges.", "The ground state's Fermi level lies about 0.3 eV below a gap of about 1.5 eV, with 2 holes between them for every 20 atoms."]}, "run_times": {"this_property": ["Our DFT code, r²SCAN single point with density of states (20 atoms, 6×6×6 k-mesh, 10×10×10 k-mesh for the density of states, spin-polarised): 90 s on 16 vCPUs (AMD EPYC)."]}}